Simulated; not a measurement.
{"formula": "SrLa5In4", "space_group": "P4/mmm", "property": "magnetic ground state among collinear orders", "method": {"name": "r²SCAN", "program": "dft", "known_error": "On metals with no moment on V to Ni or in an f shell in our tests, it told rightly whether a magnet has a net moment or is an antiferromagnet in 4 of 7, gave moments to 7 of 18 that have no magnetic order, and made weak magnets' moments several times too large. Its competing phases and elements may have used any of our builds. Put on one zero, their energies agreed within 0.13 meV per atom in nine of ten, but about one magnetic run in fifty ended in another state."}, "notes": ["The moments are spins alone, and a site's is that within a sphere whose radius is about 0.4 of its atom's shortest bond.", "A label such as La1 counts that element's sites, in the structure's order.", "r²SCAN can give a metal moments that are too large, or that the real one lacks, and can choose the wrong order."], "caution": "Some of these results are doubtful; see the notes after them.", "values": {"magnetic_order": "ferromagnetic", "kind_of_order_is_decided_in_this_method": false, "net_moment_μB_per_formula_unit": 1.28, "magnetisation_T": 0.043, "site_moments_μB": {"Sr": 0.14, "La1": -0.04, "La2": 0.17}, "spin_polarisation_at_fermi_level_percent": -6, "list_of_orders": [{"order": "parallel spins", "energy_meV_per_magnetic_atom": 0}, {"order": "spins opposed in none of the La2–La2 pairs at 3.93 Å, none at 6.63 Å and all at 15.84 Å", "energy_meV_per_magnetic_atom": 0.8}, {"order": "spins opposed in half of the La2–La2 pairs at 3.93 Å, none at 6.63 Å and all at 15.84 Å", "energy_meV_per_magnetic_atom": 5.8}, {"order": "spins opposed in 1/4 of the La2–La2 pairs at 3.93 Å, none at 6.63 Å and none at 15.84 Å", "energy_meV_per_magnetic_atom": 9.0}]}, "structure": {"cell": {"a": 3.932, "c": 22.467}, "sites": [["Sr", "1a", 0, 0, 0], ["La", "1d", 0.5, 0.5, 0.5], ["La", "2h", 0.5, 0.5, 0.1476], ["La", "2h", 0.5, 0.5, 0.3227], ["In", "2g", 0, 0, 0.2307], ["In", "2g", 0, 0, 0.4114]], "relaxed_in": "r²SCAN", "starting_structure": "a calculated one from the Alexandria database"}, "ground_state": {"method": "r²SCAN", "program": "dft", "energy_above_hull_meV_per_atom": 90}, "notes_on_the_results": {"notes": ["By their coarse meshes of k-points, the list's energies can be several meV off.", "The polarisation is averaged over about 0.1 eV, and is negative since it favours the minority spin.", "The magnetic order is undecided, since the lowest states are too close to rank with confidence. One of them has opposed spins and no net moment, and the values are for another.", "No state is clearly lower than this one, of those found from 14 collinear starts. The list's distances and energies, per magnetic atom, are from rougher runs with fewer k-points, on the structure relaxed from parallel spins. With the full k-points, and relaxed only where that promised a gain, the best other state lies 0.2 meV per magnetic atom lower. That is so slight that parallel spins are shown by convention. Most of the moment lies outside the spheres of the atoms that count as magnetic, so these energies aren't couplings between those atoms' spins. The list leaves out further states, from +9.7 up. The atoms that count as magnetic here are 2/5 of the La."]}}